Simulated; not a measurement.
{"formula": "Fe2N", "space_group": "P-31m", "property": "plasma frequency and Fermi velocity", "method": {"name": "r²SCAN", "program": "The DFT code and BoltzTraP2 26.3.1", "known_error": "In our tests on 28 metals, its plasma frequencies missed the measured ones by 13% in the median and were mostly too high, most of all in the magnets Fe and FeSn, at 1.7 and 2.6 times the measured."}, "notes": ["BoltzTraP2 interpolated the bands from 1642 irreducible k-points. The sums over the Fermi surface are at 300 K, without spin–orbit coupling, averaged over magnetic domains. The plasma frequency is Drude's, unscreened. All electrons are taken to have one mean free path λ, which isn't calculated. Correlations that make electrons heavier are left out.", "These are the figures of the magnetic order that is given, and can change much with that order.", "The remaining notes are on the crystal's structure and ground state.", "r²SCAN can give a metal moments that are too large, or that the real one lacks, and can choose the wrong order."], "caution": "The crystal's structure or ground state is in some doubt; see the notes after the results.", "values": {"plasma_frequency_eV": 2.69, "rms_fermi_velocity_1e5_m_per_s": 2.47, "resistivity_times_mean_free_path_1e-16_ohm_m2": 18.0, "lowest_plasma_frequency_eV": 2.52, "highest_plasma_frequency_eV": 2.99, "resistivity_times_mean_free_path_along_best_axis_1e-16_ohm_m2": 15.2, "resistivity_times_mean_free_path_along_worst_axis_1e-16_ohm_m2": 19.9, "spin_polarisation_of_current_percent": -23}, "structure": {"cell": {"a": 4.902, "c": 4.362}, "sites": [["Fe", "6k", 0.3426, 0, 0.2384], ["N", "1a", 0, 0, 0], ["N", "2d", "1/3", "2/3", 0.5]], "relaxed_in": "r²SCAN", "starting_structure": "a calculated one from the Materials Project"}, "ground_state": {"method": "r²SCAN", "program": "dft", "energy_above_hull_meV_per_atom": 108, "magnetic_order": "ferrimagnetic", "kind_of_order_is_decided_in_this_method": false}, "notes_on_the_results": {"notes": ["The plasma frequency is 2.52 eV in the ab plane and 2.99 along c, with a root mean square of 2.69.", "The resistivity times λ is 19.9 × 10⁻¹⁶ Ω m² in the ab plane and 15.2 along c, with a harmonic mean of 18.0.", "The mean plasma frequency is 1.66 eV for the majority spin and 2.11 eV for the minority spin, which add in squares. In these sums the two spins have 0.21 and 0.25 states per eV and atom, with root-mean-square velocities of 2.26 and 2.64 × 10⁵ m/s. With one relaxation time, the current's spin polarisation is 23%, in favour of the minority spin.", "The remaining notes are on the crystal's structure and ground state.", "The magnetic order is undecided, since the lowest states are too close to rank with confidence.", "In its magnetic order, a distortion strains the crystal by up to 2.9% and shifts atoms by up to 0.07 Å, which is averaged out in the structure that is given."]}, "run_times": {"this_property": ["r²SCAN single point with band energies, 7 runs (9 atoms, 1,200 k-points, spin-polarised): from 19 s (bands at 222 k-points) to 30 s (bands at 548 k-points) on 16 vCPUs (AMD EPYC), summing to 3.0 min.", "BoltzTraP2, band interpolation and Boltzmann transport, 3 runs (9 atoms, 11 bands): from 6 s (222 irreducible k-points) to 18 s (1,642 irreducible k-points) on 4 vCPUs (AMD EPYC), summing to 30 s.", "Together these used 50 vCPU-minutes."]}}